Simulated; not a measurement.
{"formula": "PtAuGa", "space_group": "Imm2", "property": "electric field gradients and quadrupole couplings", "method": {"name": "r²SCAN", "program": "dft", "known_error": "These runs use's own PAW data, which differ from the ground state's."}, "notes": ["The gradients are for atoms at rest. Vzz is the tensor's principal value of largest size. A coupling is the size of eQVzz/h, for the isotope's tabulated quadrupole moment Q (Stone, IAEA, INDC(NDS)-0833, 2021). A site's number counts its element's sites in the structure's order.", "Spin–orbit coupling is left out, which can move the gradients at and beside Pt and Au. In our tests it moved some heavy elements' by next to nothing, and Bi's in Bi₂Se₃ by over half."], "caution": "Some of these results are doubtful; see the notes after them.", "structure": {"cell": {"a": 4.001, "b": 12.638, "c": 6.145}, "sites": [["Pt", "2a", 0, 0, 0], ["Pt", "4d", 0, 0.3355, 0.461], ["Au", "2b", 0, 0.5, 0.8245], ["Au", "4d", 0, 0.1295, 0.5996], ["Ga", "2b", 0, 0.5, 0.2339], ["Ga", "4d", 0, 0.1887, 0.1912]], "relaxed_in": "r²SCAN", "starting_structure": "a calculated one from the Alexandria database"}, "values": {"sites": {"Pt1": {"Vzz_1e21_V_per_m2": 8.07, "asymmetry": 0.73}, "Pt2": {"Vzz_1e21_V_per_m2": -16.3, "asymmetry": 0.89}, "Au1": {"Vzz_1e21_V_per_m2": -12.1, "asymmetry": 0.51, "Vzz_axis": "along c (towards a neighbouring Ga)", "isotope": "197Au", "quadrupole_coupling_size_MHz": 160, "highest_NQR_line_MHz": 83.5}, "Au2": {"Vzz_1e21_V_per_m2": -19.8, "asymmetry": 0.29, "Vzz_axis": "at 35° to its shortest bond (to Ga)", "isotope": "197Au", "quadrupole_coupling_size_MHz": 261, "highest_NQR_line_MHz": 132}, "Ga1": {"Vzz_1e21_V_per_m2": -2.92, "asymmetry": 0.7, "isotope": "69Ga", "quadrupole_coupling_size_MHz": 12.1, "highest_NQR_line_MHz": 6.52}, "Ga2": {"Vzz_1e21_V_per_m2": 9.21, "asymmetry": 0.91, "isotope": "69Ga", "quadrupole_coupling_size_MHz": 38.1, "highest_NQR_line_MHz": 21.5}}}, "ground_state": {"method": "r²SCAN", "program": "dft", "energy_above_hull_meV_per_atom": 109, "magnetic_order": "none"}, "notes_on_the_results": {"notes": ["By Löwdin's projections in the DFT code, Au1's d orbitals hold 9.70 electrons, and dxy + dx²−y² − (dxz + dyz)/2 − dz² is +0.08, with z along the axis of Vzz; Au2's d orbitals hold 9.66 electrons, and dxy + dx²−y² − (dxz + dyz)/2 − dz² is +0.04, with z along the axis of Vzz. These counts move charge from anions to cations, so they compare only between sites with like neighbours, and to about 0.03 electron. A positive imbalance makes Vzz more positive, but uneven p orbitals, which aren't counted, often outweigh it.", "The gradient at Pt1 and Pt2 is what is left of large parts that cancel.", "The gradient at Au1 and Au2 is less sure than the known error says. Those of linear gold(I) were 11 to 38% too small, and those of square-planar gold(III) up to 1.9 mm/s off, most of all where the measured one is near zero.", "At Pt1, Pt2, Ga1 and Ga2, a coarser mesh of k-points may change the gradient by up to a quarter, or by 0.04 × 10²¹ V/m² where it is small.", "We haven't compared a gradient at Pt1 and Pt2 with measurement, so the known error doesn't cover it.", "Where the asymmetry is near 1, Vzz's sign and axis say little."]}, "run_times": {"this_property": ["r²SCAN single point with electric field gradients (9 atoms, 2,560 k-points): 2.4 min on 4 vCPUs (Intel Xeon).", "r²SCAN single point with electric field gradients on a coarser k-mesh as a check (9 atoms, 1,280 k-points): 1.9 min on 4 vCPUs (Intel Xeon).", "r²SCAN single point (9 atoms, 576 k-points): 86 s on 4 vCPUs (Intel Xeon).", "Together these used 23 vCPU-minutes."]}}